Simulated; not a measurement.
{"formula": "C14H12Ag2N8S2", "space_group": "Aea2", "property": "point defect", "of": {"defect": "H vacancy", "site": ["H", "8b", 0.0614, 0.3282, 0.5173]}, "method": {"name": "HSE06 supercell at one k-point, with the atoms held where r²SCAN+rVV10 left them after a search in PBEsol, and corrected for its size", "program": "VASP 6.6.1, with our DFT code for the band gap and the permittivities, and pydefect 0.10.1 for the correction"}, "notes": ["Only the nearest neighbours are listed, so longer bonds may be left out.", "The remaining notes are on the crystal's structure and ground state.", "r²SCAN+rVV10 puts Cu's and Ag's filled d levels too high, so such a compound's gap is typically 0.6 to 1.1 eV too narrow, and can close."], "caution": "Some of these results are doubtful; see the notes after them.", "structure": {"cell": {"a": 12.312, "b": 21.128, "c": 6.595}, "sites": [["Ag", "8b", 0.2194, 0.2375, -0.0183], ["C", "8b", 0.0303, 0.2167, 0.3424], ["C", "8b", 0.0992, 0.4238, 0.6109], ["C", "8b", 0.1241, 0.3623, 0.553], ["C", "8b", 0.1347, 0.496, 0.1491], ["C", "8b", 0.1598, 0.059, 0.7381], ["C", "8b", 0.1953, 0.3853, 0.078], ["C", "8b", 0.2208, 0.4485, 0.1238], ["N", "8b", 0.0396, 0.4782, 0.0889], ["N", "8b", 0.0504, 0.2548, 0.8632], ["N", "8b", 0.1759, 0.4669, 0.6461], ["N", "8b", 0.2277, 0.3428, 0.5415], ["H", "8b", 0.0153, 0.4383, 0.631], ["H", "8b", 0.0614, 0.3282, 0.5173], ["H", "8b", 0.1096, 0.0952, 0.6666], ["H", "8b", 0.1115, 0.3696, 0.0712], ["H", "8b", 0.1421, 0.059, 0.9008], ["H", "8b", 0.2457, 0.0695, 0.7204], ["S", "8b", 0.1403, 0.1741, 0.3028]], "relaxed_in": "r²SCAN+rVV10", "starting_structure": "a measured one from the Crystallography Open Database"}, "values": {"host_band_gap_eV": 2.56, "stable_charges": [1, 0], "further_charges_may_be_stable": true, "transition_levels": [{"charges": "+1/0", "above_valence_band_eV": null, "below_conduction_band_eV": null}]}, "ground_state": {"method": "r²SCAN+rVV10", "program": "our DFT code", "energy_above_hull_meV_per_atom": 279, "magnetic_order": "none"}, "notes_on_the_results": {"notes": ["Charges from +3 to −1 were calculated, in a supercell of 152 atoms whose images lie 11.1 Å apart. There, at one mean-value k-point, away from Γ, VASP relaxed eleven defect structures with PBEsol, and then, with r²SCAN+rVV10, the best at each charge that the defect held. A relaxation stops, often at its first step in the second functional, once it is predicted to gain under 4 meV more in the first or 8 meV in the second, and that gain is counted. One that runs out of steps may have up to 50 meV left. The size correction (after Kumagai and Oba) uses a static permittivity taken as 4.1 to 5.2 by axis. In our DFT code's perturbation theory with r²SCAN a polar vibration is too near zero in frequency to fix the permittivity, and that vibration is taken as real and very soft. Of three sites it is on the one that is lowest at a charge of +1, by 1.61 and 1.64 eV in PBEsol. Its other charges were started only there, and on another site its levels may differ. Of the six sites that H has, only three were calculated.", "VASP then ran HSE06 on three of the defect's structures and on the perfect cell, with the atoms held. Those are the states that were stable in r²SCAN or might become so, and the hybrid hasn't tested any other charge. The valence-band top is the perfect cell's highest level, moved by r²SCAN's step from its k-point to the true top, and the gap of 2.6 eV is HSE06's by our DFT code.", "The study in r²SCAN has these doubts. At a charge of −1, but for the move of the conduction-band bottom to HSE06's, electrons are bound hardly more deeply than in the perfect crystal, if at all, and may lie on the host. So that charge isn't counted. A separate search, for the crystal's doping limits, found this defect lower, with a formation energy at the valence-band top of 2.90 eV at a charge of −1, though perhaps on another site. So a stable charge or a level may be missing or wrong here. Whether a charge more negative than +1 is stable isn't known, since that turns on an energy that this method can't give. The hybrid ran only on its structures, so a level beside a charge of −1 isn't settled here either.", "As the Fermi level rises through the gap, the defect's charge seems to go from +1 to 0. (+1/0) isn't settled: at a charge of 0, no state was found that holds its electron, but with a calculated band mass of 2.7 free-electron masses that would be bound too tightly for a hydrogen-like model. Whatever that state's energy, the charges +1 and −1 cross 2.55 eV above the valence-band top and 0.01 eV below the conduction-band bottom, so the donor level is at least that deep. It isn't known whether the defect can turn negative.", "Counting from the valence-band top, the study from r²SCAN+rVV10's energies, in the same gap, has (+1/−1) at 2.43 eV. Not all of that study's levels are settled.", "At a charge of +1, one N atom nearby moves 1.6 Å towards the site, and then has 2 C at 1.21 to 1.37 Å.", "These further numbers aren't settled. By HSE06's own states, at +1, 0 and −1, (+1/0) lies 0.04 eV inside the conduction band.", "HSE06 often makes so wide a gap too narrow, by a few tenths of an eV or, in the widest, by over 2 eV, so levels may lie further from one edge or both than is given, and one just inside the true gap may be missed.", "The remaining notes are on the crystal's structure and ground state.", "Its volume ends 8% smaller and its cell's c ends 6% shorter than in the measured structure from which it began."], "on_the_method": {"known_error": "This sort of defect wasn't checked systematically, but donors' levels deeper than 0.1 eV were 0.3 eV from measured ones on average, and anion vacancies' 0.5 eV."}}, "run_times": {"this_property": ["Our DFT code, r²SCAN single point, 2 runs (76 atoms): 12 s (12 k-points) and 24 s (48 k-points) on 16 vCPUs (AMD EPYC).", "Our DFT code, r²SCAN single point with band energies, 3 runs (76 atoms): from 19 s (12 k-points, bands at 9 k-points) to 30 s (12 k-points, bands at 35 k-points) on 16 vCPUs, summing to 78 s.", "Our DFT code, HSE06 single point (76 atoms, 12 k-points): 3.8 min on 32 vCPUs (Intel Xeon).", "Our DFT code, r²SCAN DFPT Γ-point phonons, permittivity and Born charges with their ground state (76 atoms, 24 k-points, further k-points of its own for the field's response): 14 min on 16 vCPUs (Intel Xeon).", "pydefect, finite-size charge corrections, 13 runs: 2 to 5 s each on 4 vCPUs, summing to 39 s.", "Its runs, timed or not, include those on the perfect crystal, and the semilocal search for the defect's structures."]}}